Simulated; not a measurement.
{"material": "R-3m BaNiF₆(11-20) on Cmcm CsCuO(110)", "family": "junctions of semiconductors and insulators", "design": {"substrate": "CsCuO", "film": "BaNiF6", "fit": 1}, "method": "One abrupt interface between two stoichiometric slabs in vacuum, at 0 K, with the film strained to the substrate. Indices are on the axes of each space group's standard setting. Each crystal was relaxed beforehand in r²SCAN+rVV10 in VASP. The learned potential PET-MAD ranked its faces and endings, and with D3 chose the arrangement, and but for magnetic metals and some other magnets set the film's thinning and inner displacements and each slab's far face, which DFT holds as they are. r²SCAN+rVV10 in our DFT code (PAW, 480 eV, dipole correction) relaxed up to 6 Å on each side of the interface, and the same atoms of each slab alone, for up to three pairs of endings. The values are those of the pair with the highest work of separation less the cost of its two cuts, which is the potential's less what the bare slabs gain in DFT. Band edges are those of the unstrained bulk crystals in HSE06, plus any spin–orbit shift from r²SCAN in VASP, lined up by the atoms' potentials in each slab's middle, and followed to the interface along any field there.", "check_against_measurements": {"summary": "The valence offsets were compared with published measurements on 103 pairs, whatever face was measured, and the conduction offsets on 40, many of them derived from measured gaps. They were 0.91 and 0.93 eV off (root mean square). Half of the valence offsets were within 0.38 eV, but 19 missed by over 1 eV, and the worst by 3.9 eV. Sorted afterwards, those with a face that is said to be made neutral by a partly filled plane, or with a warning of a field, did no better than predicting no change, and those with a gap of over 6 eV were about 1.2 eV off. The work and the dipole are unchecked. About a fifth of the library was added after this comparison: most of its magnets, ordered alloys and semimetals, every crystal of over 24 atoms, and those with Pr, Nd or a noble gas.", "properties": {"valence offset": {"bar": "missed, with a mean error in a change of 0.92 eV, against a bar of 0.35 and 1.76 for predicting no change", "least_change_taken_as_resolved": "0.95 eV"}, "conduction offset": {"bar": "missed, with a mean error in a change of 0.70 eV, against a bar of 0.35 and 1.42 for predicting no change", "least_change_taken_as_resolved": "0.95 eV"}}}, "warnings": ["Nothing tests how far the two crystals would react in time, or whether this interface could be grown. Other faces, endings or oxygen contents can give very different values."], "caution": "Some of these results are doubtful; see the notes after them.", "substrate": {"formula": "CsCuO", "space_group": "Cmcm", "lattice_lengths_A": [6.007, 10.218, 4.916], "face": "(110)", "cells_in_the_ending": 1, "outer_planes_before_relaxing": "Cs, O at 1.0 Å, Cu₂ at 1.7 Å, O at 2.3 Å", "on_the_relaxed_bare_face": "each element's outermost atom lies at a depth of 0.0 Å for Cs, 1.0 Å for O and 1.6 Å for Cu", "hse06_gap_eV": 2.19, "r2scan_rvv10_gap_without_spin_orbit_coupling_eV": 1.18, "spin_orbit_coupling_included": true, "bare_ionisation_energy_eV": 2.44, "bare_electron_affinity_eV": 0.25}, "film": {"formula": "BaNiF6", "space_group": "R-3m", "lattice_lengths_A": [7.248, 7.248, 6.913], "face": "(11-20)", "cells_in_the_ending": 1, "outer_planes_before_relaxing": "F₂, BaNiF₂ at 1.2 Å, F₂ at 2.5 Å", "on_the_relaxed_bare_face": "each element's outermost atom lies at a depth of 0.0 Å for F, 1.2 Å for Ni and 1.3 Å for Ba", "note": "The lattice lengths are the unstrained crystal's, and the bare levels the strained film's.", "hse06_gap_eV": 3.98, "r2scan_rvv10_gap_without_spin_orbit_coupling_eV": 2.13, "spin_orbit_coupling_included": true, "bare_ionisation_energy_eV": 10.61, "bare_electron_affinity_eV": 6.63}, "fit": "3 cells of BaNiF₆(11-20) on 3 of CsCuO(110), with [1-10-1] along [001], in 87.4 Å² and 210 atoms; the film is strained by +3.2% and −2.4% in the plane and −0.3% along its normal", "values": {"valence_offset_eV": -3.15, "conduction_offset_eV": -1.36, "work_of_separation_J_per_m2": 0.91, "shortest_distance_across_A": 2.8, "interface_dipole_eV": 5.02, "alignment": "staggered (type II), with the lower conduction edge in BaNiF₆ and the higher valence edge in CsCuO"}, "standard_errors": {"valence_offset_eV": 0.2, "conduction_offset_eV": 0.2, "interface_dipole_eV": 0.2}, "definitions": {"valence_offset_eV": "The film's valence edge less the substrate's.", "conduction_offset_eV": "The film's conduction edge less the substrate's.", "work_of_separation_J_per_m2": "The energy to part the interface into two relaxed slabs, with the film still strained.", "shortest_distance_across_A": "The shortest distance between an atom of the substrate and one of the film.", "interface_dipole_eV": "How far joining raises the film's levels against the substrate's, from where a common vacuum level puts them.", "standard_errors": "Rough allowances for tied endings, a field in a slab, charge in r²SCAN's bands or a semimetal's gap on the k-mesh. They aren't statistical, and leave out the method's own error."}, "search": ["the learned potential PET-MAD, with D3's dispersion, relaxed 32 placings, and has a work of separation of 1.27 J/m² for this one", "CsCuO ends, before relaxing and in one cell of its face, in Cs, O at 1.0 Å, Cu₂ at 1.7 Å, O at 2.3 Å", "BaNiF₆ ends, before relaxing and in one cell of its face, in F₂, BaNiF₂ at 1.2 Å, F₂ at 2.5 Å"], "other_endings": [], "bonding": "shortest distance across 2.80 Å (F–Cs, the film's atom first); contacts within 1.17 times their covalent radii and 0.7 Å of both atoms' shortest: F–Cs 13.7 per nm² at 2.80–3.24 Å", "structure": {"cell_A": [[4.916, 0.0, 0.0], [0.0, 17.779, 0.0], [0.0, 0.0, 57.6]], "symbols": "Cs O Cu Cu O Cs Cs O Cu Cu O Cs Cs O Cu Cu O Cs Cs O Cu Cu O Cs Cs O Cu Cu O Cs Cs O Cu Cu O Cs Cs O Cu Cu O Cs Cs O Cu Cu O Cs Cs O Cu Cu O Cs Cs O Cu Cu O Cs Cs O Cu Cu O Cs Cs O Cu Cu O Cs Cs O Cu Cu O Cs Cs O Cu Cu O Cs Cs O Cu Cu O Cs F F Ba Ni F F F F F F Ba Ni F F F F F F Ba Ni F F F F F F Ba Ni F F F F F F Ba Ni F F F F F F Ba Ni F F F F F F Ba Ni F F F F F F Ba Ni F F F F F F Ba Ni F F F F F F Ba Ni F F F F F F Ba Ni F F F F F F Ba Ni F F F F F F Ba Ni F F F F F F Ba Ni F F F F F F Ba Ni F F F F", "substrate_atoms": 90, "positions_from_the_learned_potential_A": [[1.23, 3.44, 7.0], [3.68, 5.01, 8.0], [4.91, 0.28, 8.6], [2.45, 0.28, 8.6], [1.22, 1.48, 9.21], [3.68, 3.07, 10.28], [1.23, 0.39, 12.13], [3.69, 2.05, 13.11], [0.0, 3.21, 13.79], [2.46, 3.21, 13.79], [1.23, 4.36, 14.47], [3.69, 0.1, 15.45], [1.23, 3.27, 17.31], [3.69, 4.93, 18.29], [0.0, 0.16, 18.97], [2.46, 0.16, 18.97], [1.23, 1.32, 19.65], [3.69, 2.98, 20.63], [1.23, 0.22, 22.49], [3.69, 1.88, 23.47], [0.0, 3.04, 24.15], [2.46, 3.04, 24.15], [1.23, 4.2, 24.83], [3.69, 5.86, 25.81], [1.55, 3.27, 27.84], [4.08, 4.92, 28.67], [4.56, 0.23, 29.32], [2.12, 0.21, 29.32], [0.89, 1.37, 29.9], [3.55, 3.03, 31.53], [1.23, 9.37, 7.0], [3.68, 10.94, 8.0], [4.91, 6.2, 8.6], [2.45, 6.21, 8.6], [1.22, 7.4, 9.21], [3.68, 9.0, 10.28], [1.23, 6.31, 12.13], [3.69, 7.97, 13.11], [0.0, 9.13, 13.79], [2.46, 9.13, 13.79], [1.23, 10.29, 14.47], [3.69, 6.03, 15.45], [1.23, 9.19, 17.31], [3.69, 10.86, 18.29], [0.0, 6.09, 18.97], [2.46, 6.09, 18.97], [1.23, 7.25, 19.65], [3.69, 8.91, 20.63], [1.23, 6.15, 22.49], [3.69, 7.81, 23.47], [0.0, 8.97, 24.15], [2.46, 8.97, 24.15], [1.23, 10.13, 24.83], [3.69, 11.79, 25.81], [1.2, 9.16, 27.77], [3.56, 10.81, 28.64], [0.4, 6.07, 29.29], [2.88, 6.12, 29.3], [1.62, 7.24, 29.84], [0.04, 9.07, 31.61], [1.23, 15.29, 7.0], [3.68, 16.87, 8.0], [4.91, 12.13, 8.6], [2.45, 12.14, 8.6], [1.22, 13.33, 9.21], [3.68, 14.92, 10.28], [1.23, 12.24, 12.13], [3.69, 13.9, 13.11], [0.0, 15.06, 13.79], [2.46, 15.06, 13.79], [1.23, 16.22, 14.47], [3.69, 11.95, 15.45], [1.23, 15.12, 17.31], [3.69, 16.78, 18.29], [0.0, 12.01, 18.97], [2.46, 12.01, 18.97], [1.23, 13.17, 19.65], [3.69, 14.83, 20.63], [1.23, 12.08, 22.49], [3.69, 13.74, 23.47], [0.0, 14.9, 24.15], [2.46, 14.9, 24.15], [1.23, 16.06, 24.83], [3.69, 17.72, 25.81], [0.92, 15.17, 27.82], [3.34, 16.83, 28.69], [4.77, 11.99, 29.25], [2.33, 11.99, 29.24], [1.09, 13.14, 29.79], [2.68, 14.94, 31.47], [2.83, 9.76, 50.6], [0.61, 11.0, 50.6], [3.37, 7.41, 49.25], [1.72, 10.38, 49.38], [2.52, 11.97, 49.4], [0.92, 8.78, 49.4], [0.59, 10.96, 48.11], [2.85, 9.79, 48.11], [3.68, 12.79, 46.91], [4.68, 7.99, 46.91], [4.18, 10.39, 45.7], [0.9, 7.42, 45.66], [1.66, 9.03, 45.68], [1.78, 11.74, 45.67], [4.67, 7.98, 44.43], [3.69, 12.79, 44.43], [2.87, 9.83, 43.3], [0.57, 10.94, 43.3], [3.36, 7.42, 42.06], [1.72, 10.38, 42.06], [2.49, 11.98, 42.06], [0.95, 8.79, 42.05], [0.58, 10.94, 40.82], [2.87, 9.83, 40.82], [3.69, 12.79, 39.69], [4.67, 7.98, 39.68], [4.19, 10.39, 38.54], [0.89, 7.41, 38.44], [1.68, 9.01, 38.38], [1.77, 11.75, 38.39], [4.67, 8.01, 37.18], [3.69, 12.76, 37.18], [2.89, 9.83, 35.74], [0.68, 10.98, 35.91], [0.13, 13.38, 35.06], [1.7, 10.44, 34.55], [2.56, 12.03, 34.5], [0.83, 8.85, 34.51], [0.53, 11.17, 33.39], [2.69, 9.75, 33.2], [1.19, 3.83, 50.6], [3.89, 5.07, 50.6], [1.73, 1.49, 49.25], [0.08, 4.45, 49.38], [0.89, 6.04, 49.4], [4.2, 2.86, 49.4], [3.87, 5.03, 48.11], [1.21, 3.87, 48.11], [2.04, 6.86, 46.91], [3.04, 2.06, 46.91], [2.54, 4.46, 45.7], [4.18, 1.5, 45.66], [0.02, 3.1, 45.68], [0.15, 5.82, 45.67], [3.03, 2.05, 44.43], [2.05, 6.86, 44.43], [1.23, 3.9, 43.3], [3.85, 5.01, 43.3], [1.72, 1.5, 42.06], [0.08, 4.46, 42.06], [0.85, 6.05, 42.06], [4.23, 2.86, 42.05], [3.85, 5.02, 40.82], [1.23, 3.9, 40.82], [2.05, 6.87, 39.69], [3.03, 2.05, 39.68], [2.54, 4.45, 38.56], [4.19, 1.51, 38.44], [0.05, 3.11, 38.41], [0.12, 5.81, 38.41], [3.08, 2.12, 37.17], [2.02, 6.78, 37.19], [1.28, 3.94, 35.73], [3.96, 5.01, 35.84], [3.29, 7.38, 35.05], [0.11, 4.5, 34.51], [0.9, 6.12, 34.48], [4.2, 2.88, 34.45], [3.87, 5.2, 33.31], [1.16, 3.84, 33.18], [4.47, 15.68, 50.6], [2.25, 16.93, 50.6], [0.09, 13.34, 49.25], [3.36, 16.3, 49.38], [4.16, 0.12, 49.4], [2.56, 14.71, 49.4], [2.23, 16.89, 48.11], [4.49, 15.72, 48.11], [0.4, 0.93, 46.91], [1.4, 13.91, 46.91], [0.9, 16.31, 45.7], [2.54, 13.35, 45.66], [3.3, 14.95, 45.68], [3.42, 17.67, 45.67], [1.39, 13.91, 44.43], [0.42, 0.94, 44.43], [4.51, 15.75, 43.3], [2.21, 16.86, 43.3], [0.09, 13.35, 42.06], [3.36, 16.31, 42.06], [4.13, 0.13, 42.06], [2.59, 14.71, 42.05], [2.21, 16.87, 40.82], [4.51, 15.75, 40.82], [0.41, 0.94, 39.69], [1.39, 13.9, 39.68], [0.91, 16.31, 38.55], [2.55, 13.35, 38.45], [3.33, 14.95, 38.43], [3.41, 17.69, 38.38], [1.44, 13.98, 37.17], [0.44, 0.91, 37.2], [4.47, 15.76, 35.94], [2.21, 16.83, 35.81], [1.71, 1.48, 35.05], [3.45, 16.37, 34.61], [4.21, 0.21, 34.7], [2.65, 14.74, 34.42], [2.43, 17.09, 33.3], [4.68, 15.76, 33.41]], "relaxed_positions_A": [[1.23, 3.44, 7.0], [3.68, 5.01, 8.0], [4.91, 0.28, 8.6], [2.45, 0.28, 8.6], [1.22, 1.48, 9.21], [3.68, 3.07, 10.28], [1.23, 0.39, 12.13], [3.69, 2.05, 13.11], [0.0, 3.21, 13.79], [2.46, 3.21, 13.79], [1.23, 4.36, 14.47], [3.69, 0.1, 15.45], [1.23, 3.27, 17.31], [3.69, 4.93, 18.29], [0.0, 0.16, 18.97], [2.46, 0.16, 18.97], [1.23, 1.32, 19.65], [3.69, 2.98, 20.63], [1.23, 0.22, 22.49], [3.69, 1.88, 23.47], [0.0, 3.04, 24.15], [2.46, 3.04, 24.15], [1.23, 4.2, 24.83], [3.69, 5.86, 25.81], [1.42, 3.17, 27.79], [3.95, 4.81, 28.7], [4.6, 0.13, 29.38], [2.15, 0.13, 29.37], [0.92, 1.3, 29.9], [3.64, 2.97, 31.55], [1.23, 9.37, 7.0], [3.68, 10.94, 8.0], [4.91, 6.2, 8.6], [2.45, 6.21, 8.6], [1.22, 7.4, 9.21], [3.68, 9.0, 10.28], [1.23, 6.31, 12.13], [3.69, 7.97, 13.11], [0.0, 9.13, 13.79], [2.46, 9.13, 13.79], [1.23, 10.29, 14.47], [3.69, 6.03, 15.45], [1.23, 9.19, 17.31], [3.69, 10.86, 18.29], [0.0, 6.09, 18.97], [2.46, 6.09, 18.97], [1.23, 7.25, 19.65], [3.69, 8.91, 20.63], [1.23, 6.15, 22.49], [3.69, 7.81, 23.47], [0.0, 8.97, 24.15], [2.46, 8.97, 24.15], [1.23, 10.13, 24.83], [3.69, 11.79, 25.81], [1.16, 9.08, 27.72], [3.55, 10.72, 28.64], [0.27, 5.95, 29.32], [2.74, 5.98, 29.32], [1.5, 7.15, 29.78], [0.12, 8.99, 31.64], [1.23, 15.29, 7.0], [3.68, 16.87, 8.0], [4.91, 12.13, 8.6], [2.45, 12.14, 8.6], [1.22, 13.33, 9.21], [3.68, 14.92, 10.28], [1.23, 12.24, 12.13], [3.69, 13.9, 13.11], [0.0, 15.06, 13.79], [2.46, 15.06, 13.79], [1.23, 16.22, 14.47], [3.69, 11.95, 15.45], [1.23, 15.12, 17.31], [3.69, 16.78, 18.29], [0.0, 12.01, 18.97], [2.46, 12.01, 18.97], [1.23, 13.17, 19.65], [3.69, 14.83, 20.63], [1.23, 12.08, 22.49], [3.69, 13.74, 23.47], [0.0, 14.9, 24.15], [2.46, 14.9, 24.15], [1.23, 16.06, 24.83], [3.69, 17.72, 25.81], [0.94, 15.11, 27.77], [3.38, 16.78, 28.7], [4.76, 11.88, 29.26], [2.32, 11.87, 29.26], [1.08, 13.06, 29.71], [2.34, 14.92, 31.58], [2.88, 9.8, 50.49], [0.66, 11.05, 50.49], [3.41, 7.46, 49.14], [1.77, 10.42, 49.27], [2.57, 12.02, 49.29], [0.96, 8.83, 49.29], [0.64, 11.01, 48.0], [2.9, 9.84, 48.0], [3.73, 12.83, 46.8], [4.72, 8.03, 46.8], [4.23, 10.43, 45.59], [0.95, 7.47, 45.55], [1.71, 9.07, 45.57], [1.83, 11.79, 45.56], [4.72, 8.03, 44.32], [3.74, 12.84, 44.32], [2.92, 9.87, 43.19], [0.62, 10.98, 43.19], [3.41, 7.47, 41.95], [1.77, 10.43, 41.95], [2.54, 12.03, 41.95], [1.0, 8.83, 41.94], [0.62, 10.99, 40.71], [2.92, 9.87, 40.71], [3.74, 12.84, 39.58], [4.71, 8.02, 39.57], [4.23, 10.42, 38.34], [0.93, 7.45, 38.34], [1.7, 9.05, 38.28], [1.82, 11.78, 38.34], [4.69, 8.02, 37.09], [3.72, 12.78, 37.09], [2.95, 9.89, 35.73], [0.71, 11.04, 35.89], [0.11, 13.39, 34.93], [1.76, 10.47, 34.53], [2.59, 12.12, 34.44], [0.89, 8.83, 34.52], [0.58, 11.17, 33.36], [2.75, 9.75, 33.18], [1.24, 3.88, 50.49], [3.93, 5.12, 50.49], [1.77, 1.53, 49.14], [0.13, 4.5, 49.27], [0.93, 6.09, 49.29], [4.24, 2.9, 49.29], [3.91, 5.08, 48.0], [1.26, 3.91, 48.0], [2.09, 6.91, 46.8], [3.09, 2.11, 46.8], [2.59, 4.51, 45.59], [4.23, 1.54, 45.55], [0.07, 3.15, 45.57], [0.19, 5.86, 45.56], [3.08, 2.1, 44.32], [2.1, 6.91, 44.32], [1.28, 3.95, 43.19], [3.89, 5.06, 43.19], [1.77, 1.54, 41.95], [0.13, 4.5, 41.95], [0.9, 6.1, 41.95], [4.28, 2.91, 41.94], [3.9, 5.06, 40.71], [1.28, 3.95, 40.71], [2.1, 6.91, 39.58], [3.07, 2.1, 39.57], [2.59, 4.49, 38.35], [4.23, 1.54, 38.34], [0.08, 3.14, 38.3], [0.17, 5.84, 38.35], [3.09, 2.12, 37.08], [2.06, 6.83, 37.08], [1.32, 3.99, 35.72], [3.99, 5.09, 35.83], [3.32, 7.43, 34.92], [0.15, 4.54, 34.49], [0.93, 6.2, 34.42], [4.23, 2.89, 34.48], [3.9, 5.21, 33.3], [1.2, 3.84, 33.16], [4.51, 15.73, 50.49], [2.29, 16.97, 50.49], [0.13, 13.39, 49.14], [3.41, 16.35, 49.27], [4.21, 0.16, 49.29], [2.6, 14.76, 49.29], [2.28, 16.93, 48.0], [4.54, 15.76, 48.0], [0.45, 0.98, 46.8], [1.45, 13.96, 46.8], [0.95, 16.36, 45.59], [2.59, 13.39, 45.55], [3.34, 15.0, 45.57], [3.47, 17.71, 45.56], [1.44, 13.95, 44.32], [0.46, 0.98, 44.32], [4.55, 15.8, 43.19], [2.26, 16.91, 43.19], [0.13, 13.4, 41.95], [3.41, 16.36, 41.95], [4.18, 0.17, 41.95], [2.64, 14.76, 41.94], [2.26, 16.92, 40.71], [4.56, 15.8, 40.71], [0.46, 0.99, 39.58], [1.44, 13.95, 39.57], [0.96, 16.35, 38.35], [2.58, 13.38, 38.34], [3.35, 14.99, 38.31], [3.47, 17.71, 38.33], [1.44, 13.97, 37.09], [0.46, 0.94, 37.1], [4.62, 15.83, 35.82], [2.36, 16.95, 35.85], [1.75, 1.53, 34.92], [3.5, 16.42, 34.56], [4.3, 0.29, 34.53], [2.65, 14.76, 34.48], [2.39, 17.12, 33.32], [4.62, 15.73, 33.27]], "largest_force_eV_per_A": 0.036}, "notes_on_the_results": {"warnings": ["The slab of CsCuO carries a field, by which its levels are put 0.19 eV higher at the interface than in its middle. The values are less sure for that.", "The slab of BaNiF₆ carries a field, by which its levels are put 0.12 eV lower at the interface than in its middle. The values are less sure for that.", "In r²SCAN's narrower gaps the two crystals' bands overlap, so charge that passes between them may make the offsets too small.", "The joined cell has rearranged, moving an atom of Cs in CsCuO by 1.5 Å, and another search could end elsewhere.", "The calculated cell of CsCuO differs in shape from its measured one by over 5%, so the fit and the strains may not be the real crystal's."]}, "run_times": ["structure search with the learned potential PET-MAD and D3 (210 atoms): 1,026 s on 16 vCPUs (AMD EPYC).", "r²SCAN+rVV10 potentials and edges of a bulk crystal in our DFT code, 2 runs (6 to 8 atoms): 5 to 6 s each on 16 vCPUs (AMD EPYC).", "HSE06 band edges of a bulk crystal in our DFT code, 2 runs (6 to 8 atoms): 8 to 9 s each on 16 vCPUs (AMD EPYC).", "r²SCAN+rVV10 relaxation of a slab in our DFT code, 4 runs (90 to 210 atoms): 158 to 4,094 s each on 16 vCPUs (AMD EPYC, Intel Xeon).", "r²SCAN+rVV10 single point of a slab in our DFT code, 3 runs (90 to 210 atoms): 124 to 1,201 s each on 16 vCPUs (Intel Xeon)."]}